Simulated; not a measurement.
{"property": "hyperfine couplings of a paramagnetic defect, as ESR and ENDOR would see them", "host": "polar orthorhombic HfO₂", "formula": "HfO2", "defect": "Sr on a site of Hf next to Sr on a site of Hf", "symbol": "Sr_Hf–Sr_Hf", "charge": -1, "spin_S": "1/2", "method": "Every coupling is calculated by DFT, and not measured, in the plane-wave PAW program VASP 6.6.1 (a patched build), with the tensors as in Szász, Hornos, Marsman and Gali (Phys. Rev. B 88, 075202). Each is under its method's name: the screened hybrid HSE06; DD-PBE0, an unscreened hybrid with a share of 1/ε∞ = 0.212 of exact exchange (with ε∞ from r²SCAN in our DFT code); the meta-GGA r²SCAN; or the GGA PBEsol. With less exact exchange a trapped carrier tends to spread further. The cell has 144 sites, on r²SCAN's lattice from our DFT code, with the Γ point alone, a cutoff of 400 eV and the PAW files Hf_sv, O and Sr_sv_GW. The starting structure and the spin came from an earlier search over sites, shapes and spins, in r²SCAN and HSE06 in our DFT code. HSE06 relaxed it at that spin, aiming at forces under 0.05 eV/Å. Each method was then made self-consistent at that one structure and spin, from HSE06's orbitals. The contact term includes VASP's perturbative term for the core's polarisation at O, which VASP finds with a GGA's potential in every method. It leaves out the frozen core's polarisation at Hf and Sr. No quadrupole coupling is given for Hf, as the field gradient there depends too much on the PAW file or on spin–orbit coupling. The calculation is scalar-relativistic, with no spin–orbit coupling, and so has no g shift and no orbital term. It has no vibrations either. Nuclear spins, moments and abundances are from EasySpin's table, after Stone (IAEA INDC(NDS)-0658 and 0650).", "lab_check": "For nuclei other than transition-metal guests' own, the method passed its check against 73 measured couplings of 45 centres: HSE06's median error in a coupling's size was 7%, with 65 within 30%. DD-PBE0's was 7%, r²SCAN's 10% and PBEsol's 19%. HSE06's median error in 16 measured quadrupole couplings' sizes was 8%, and 58 of 71 centres had the point group of their source's model. Signs weren't checked, and many of the measured values were read from abstracts or from others' tables. Another 8 measured centres have no finished calculation.", "known_error": "In tests in HSE06 on a few centres, the largest coupling of the atom with the most spin changed by up to 7% in a cell twice as large (5 centres, in SiC, AlN, Si₃N₄ and HfO₂), by up to 3% with a higher cutoff and finer grids (9 centres), and by under 1% when relaxed further (10). In the first two of those tests, weaker couplings changed by up to 11% and 6%. All of those were at the Γ point. For five more centres in smaller cells of InGaZnO₄, In₂O₃ and ZnO, three of them at a mean-value point, the higher cutoff and finer grids changed none by over 4%. In narrower gaps the spin reaches further, and the errors are larger: for Se⁺ in Si, in PBEsol, 512 sites on a mesh changed the nearest Si's coupling by about 20%, and a weaker one by over a factor of two. Each PAW file was tested on a few small radicals or free ions, against all-electron X2C in PySCF in the same functional, with the coupling's operator by our own code. Each isotope below has VASP's error in a for the worst test with s-like spin, and for the worst with pure p or d spin, whose a comes from polarisation alone, where there was such a test. Those errors are percentages of the all-electron HSE06 value, and a positive one lies on the side away from zero. With p or d spin, much of r²SCAN's and PBEsol's difference from HSE06 in a is this error in the core's treatment, so b and the atoms' spins compare the functionals more fairly. The field gradients weren't tested in that way. Quadrupole couplings of B, Zn, Ga, Ge and In may be somewhat off. Searching 61 defects again, with three times the random moves, found a lower state at 7 of their 183 stable charges (4%).", "definitions": "Couplings are for H = S·A·I, with the state's whole spin S, and include the sign of the isotope's magnetic moment. The isotropic part a is the contact term. The axial part b is half of the dipolar principal value of largest size, so an axial tensor has a + 2b along its axis and a − b across it. At g = 2, 28.0 MHz splits a line by 1 mT. Vzz is the electric field gradient's principal value of largest size, and η is |Vxx − Vyy|/|Vzz|. In the methods other than HSE06, b and Vzz are from the principal values whose axes lie nearest to HSE06's. An atom's spin is the net spin, in electrons, of all the space that is nearer to it than to any other atom, so a vacancy's is shared among its neighbours. The parts by angular momentum are those within its PAW sphere, which misses much of a diffuse orbital and can take in some of a neighbour's. Places are in Å from the defect's middle. They and the axes are in the Cartesian frame of the primitive cell below. A small v is a vacancy.", "notes": ["In the search for starts this host's cell held electrons even around isovalent Zr, so a weakly held electron may be partly the host's own."], "structure_in_HSE06": {"in_words": "One Sr lies on a 7-fold site of Hf, with 8 O at 2.31 to 3.12 Å. One O lies between the sites, with 1 O at 1.46 Å, 2 Hf at 2.08 to 2.56 Å and 2 Sr at 2.38 to 2.51 Å. One Sr lies on a 7-fold site of Hf, with 8 O at 2.33 to 2.96 Å. A 3-fold site of O is empty, 1.96 Å from the Sr, 1.00 Å from the O and 2.12 Å from the Sr. A host's atom between the sites, with an empty site beside it, has sometimes just swung aside, with its bonds whole.", "atoms_as_element_x_y_z_spin": ["Sr 0.68 -1.38 1.05 0.00", "O -1.05 -0.03 0.11 0.00", "Sr 0.48 1.15 -1.49 0.02", "O -2.48 -0.31 0.19 0.00", "Hf -1.91 1.54 1.16 0.00", "O -0.80 -2.52 2.40 0.00", "O 1.28 -0.92 -2.21 0.61", "O 1.92 2.36 -0.10 0.00", "O 2.54 -0.25 0.12 0.00", "O -1.41 0.05 -2.51 0.00", "O 1.34 -0.39 3.15 0.00", "O -0.78 2.73 -2.83 0.00", "O 2.10 2.34 -2.84 0.00", "O 2.03 -2.88 2.40 0.00", "O 1.96 -2.96 -0.30 0.00", "O -0.82 2.71 -0.11 0.01", "O -0.98 -2.62 -0.35 0.00", "Hf -2.20 -1.52 -1.63 0.00", "O -1.30 0.28 2.81 0.00", "O 1.96 -2.78 -2.77 0.35"]}, "spin_on_all_atoms_by_element": {"HSE06": {"Hf": -0.02, "O": 0.99, "Sr": 0.02}, "DD-PBE0": {"Hf": -0.01, "O": 0.99, "Sr": 0.02}, "r²SCAN": {"Hf": -0.02, "O": 0.99, "Sr": 0.02}, "PBEsol": {"Hf": -0.01, "O": 0.98, "Sr": 0.02}}, "isotopes": {"⁸⁷Sr": {"I": "9/2", "γ/2π_MHz/T": -1.851, "Q_barn": 0.305, "natural_abundance_percent": 7.0, "tests_on_radicals": {"with s-like spin": {"all_electron_a_in_HSE06_MHz": -405, "VASP's_error_percent": {"HSE06": -2, "r²SCAN": 24, "PBEsol": -1}}, "VASP's_error_in_b_in_HSE06_percent": 8}}, "¹⁷O": {"I": "5/2", "γ/2π_MHz/T": -5.774, "Q_barn": -0.0256, "natural_abundance_percent": 0.038, "tests_on_radicals": {"with s-like spin": {"all_electron_a_in_HSE06_MHz": -275, "VASP's_error_percent": {"HSE06": 3, "r²SCAN": 15, "PBEsol": 6}}, "with pure p spin": {"all_electron_a_in_HSE06_MHz": -58.8, "VASP's_error_percent": {"HSE06": 5, "r²SCAN": 69, "PBEsol": 19}}, "VASP's_error_in_b_in_HSE06_percent": 2}}, "¹⁷⁷Hf": {"I": "7/2", "γ/2π_MHz/T": 1.728, "Q_barn": 3.37, "natural_abundance_percent": 18.6, "tests_on_radicals": {"with pure d spin": "none", "with s-like spin": {"all_electron_a_in_HSE06_MHz": 511, "VASP's_error_percent": {"HSE06": 10, "r²SCAN": 10, "PBEsol": 12}}, "VASP's_error_in_b_in_HSE06_percent": -7}}}, "about_the_shells": "No symmetry was imposed on the runs. The approximate point group has those of the crystal's operations that keep the nearby atoms within 0.07 Å (0.2 Å in a flexible network, if its bonds match), and the main spins and their couplings within 15%, in HSE06 or on a mesh if one was run. Spins and tensors are averaged over it, since the supercell and its k-point often have less symmetry than the defect. Where they split like nuclei by more than that, the group found is too low. A shell is the nuclei of one element that lie about as far from the defect's middle and whose principal values match within about 5% of the largest, by symmetry or by chance. Its values are their mean, and its place, neighbours and axis are those of one of them. Only the defect's own atoms, those with the most spin and the most strongly coupled are given, and none that lies nearly as close to the defect's image in the next cell. The values are for one frozen structure, whose spin can be gathered on fewer atoms than ESR finds. A real centre that hops or tunnels between like distortions shows their average, and one on another of the host's sites may differ.", "approximate_point_group": "C1", "shells": [{"nucleus": "⁸⁷Sr", "count": 1, "role": "the defect's own", "place_Å": "0.48 1.15 -1.49", "from_the_nearest_atom_with_the_most_spin_Å": 2.33, "neighbours": "8 O at 2.33 to 2.96 Å", "spin_on_each_atom": {"HSE06": 0.023, "DD-PBE0": 0.023, "r²SCAN": 0.022, "PBEsol": 0.022}, "spin_in_its_sphere_in_HSE06": {"s": 0.007, "p": 0.013, "d": 0.015, "f": 0.003}, "isotropic_a_MHz": {"HSE06": -19.3, "DD-PBE0": -18.9, "r²SCAN": -24.2, "PBEsol": -13.4}, "axial_b_MHz": {"HSE06": -6.98, "DD-PBE0": -6.98, "r²SCAN": -7.04, "PBEsol": -6.89}, "principal_values_in_HSE06_MHz": [-33.3, -12.4, -12.3], "axis_of_b_in_HSE06": "-0.39 0.86 0.34", "quadrupole_coupling_eQVzz/h_MHz": {"HSE06": -84.2, "DD-PBE0": -84.1, "r²SCAN": -84.9, "PBEsol": -80.5}, "η_in_HSE06": 0.6}, {"nucleus": "¹⁷O", "count": 1, "role": "the defect's own", "place_Å": "-1.05 -0.03 0.11", "from_the_nearest_atom_with_the_most_spin_Å": 3.41, "neighbours": "1 O at 1.46 Å, 2 Hf at 2.08 to 2.56 Å and 2 Sr at 2.38 to 2.51 Å", "spin_on_each_atom": {"HSE06": 0.0, "DD-PBE0": 0.0, "r²SCAN": 0.0, "PBEsol": 0.001}, "isotropic_a_MHz": {"HSE06": 0.12, "DD-PBE0": 0.11, "r²SCAN": 0.18, "PBEsol": 0.08}, "core's_part_of_a_in_HSE06_MHz": 0.0, "axial_b_MHz": {"HSE06": -0.19, "DD-PBE0": -0.18, "r²SCAN": -0.15, "PBEsol": -0.09}, "principal_values_in_HSE06_MHz": [0.35, 0.27, -0.25], "axis_of_b_in_HSE06": "0.69 -0.25 -0.67", "quadrupole_coupling_eQVzz/h_MHz": {"HSE06": -19.3, "DD-PBE0": -19.2, "r²SCAN": -19.2, "PBEsol": -18.3}, "η_in_HSE06": 0.25}, {"nucleus": "⁸⁷Sr", "count": 1, "role": "the defect's own", "place_Å": "0.68 -1.38 1.05", "from_the_nearest_atom_with_the_most_spin_Å": 3.35, "neighbours": "8 O at 2.31 to 3.12 Å", "spin_on_each_atom": {"HSE06": 0.0, "DD-PBE0": 0.0, "r²SCAN": 0.0, "PBEsol": 0.0}, "isotropic_a_MHz": {"HSE06": 0.02, "DD-PBE0": 0.02, "r²SCAN": 0.07, "PBEsol": 0.1}, "axial_b_MHz": {"HSE06": -0.05, "DD-PBE0": -0.05, "r²SCAN": -0.05, "PBEsol": -0.05}, "principal_values_in_HSE06_MHz": [-0.09, 0.08, 0.07], "axis_of_b_in_HSE06": "-0.35 0.00 0.94", "quadrupole_coupling_eQVzz/h_MHz": {"HSE06": -60.9, "DD-PBE0": -60.9, "r²SCAN": -62.4, "PBEsol": -58.8}, "η_in_HSE06": 0.76}, {"nucleus": "¹⁷O", "count": 1, "role": "the one with the most spin in HSE06", "place_Å": "1.28 -0.92 -2.21", "neighbours": "1 O at 2.06 Å, 2 Hf at 2.09 to 2.10 Å and 1 Sr at 2.33 Å", "spin_on_each_atom": {"HSE06": 0.605, "DD-PBE0": 0.595, "r²SCAN": 0.57, "PBEsol": 0.508}, "spin_in_its_sphere_in_HSE06": {"s": 0.011, "p": 0.519}, "isotropic_a_MHz": {"HSE06": -57.9, "DD-PBE0": -54.2, "r²SCAN": -88.0, "PBEsol": -37.9}, "core's_part_of_a_in_HSE06_MHz": 84.1, "axial_b_MHz": {"HSE06": -98.2, "DD-PBE0": -96.6, "r²SCAN": -93.1, "PBEsol": -80.5}, "principal_values_in_HSE06_MHz": [-254, 40.8, 39.7], "axis_of_b_in_HSE06": "-0.24 0.94 0.23", "quadrupole_coupling_eQVzz/h_MHz": {"HSE06": -10.1, "DD-PBE0": -9.83, "r²SCAN": -9.11, "PBEsol": -7.66}, "η_in_HSE06": 0.35}, {"nucleus": "¹⁷O", "count": 1, "place_Å": "1.96 -2.78 -2.77", "from_the_nearest_atom_with_the_most_spin_Å": 2.06, "neighbours": "1 O at 2.06 Å and 4 Hf at 2.14 to 2.29 Å", "spin_on_each_atom": {"HSE06": 0.346, "DD-PBE0": 0.348, "r²SCAN": 0.345, "PBEsol": 0.339}, "spin_in_its_sphere_in_HSE06": {"s": 0.012, "p": 0.297}, "isotropic_a_MHz": {"HSE06": -84.5, "DD-PBE0": -80.9, "r²SCAN": -96.4, "PBEsol": -61.8}, "core's_part_of_a_in_HSE06_MHz": 48.3, "axial_b_MHz": {"HSE06": -56.9, "DD-PBE0": -57.2, "r²SCAN": -56.7, "PBEsol": -53.6}, "principal_values_in_HSE06_MHz": [-198, -27.7, -27.5], "axis_of_b_in_HSE06": "-0.33 0.92 0.22", "quadrupole_coupling_eQVzz/h_MHz": {"HSE06": -5.6, "DD-PBE0": -5.64, "r²SCAN": -5.52, "PBEsol": -5.22}, "η_in_HSE06": 0.39}, {"nucleus": "¹⁷⁷Hf", "count": 1, "place_Å": "3.39 -3.79 -4.00", "from_the_nearest_atom_with_the_most_spin_Å": 3.99, "neighbours": "7 O at 2.02 to 2.29 Å", "spin_on_each_atom": {"HSE06": 0.011, "DD-PBE0": 0.011, "r²SCAN": 0.011, "PBEsol": 0.012}, "spin_in_its_sphere_in_HSE06": {"s": 0.001, "p": 0.003, "d": 0.007}, "isotropic_a_MHz": {"HSE06": 27.1, "DD-PBE0": 27.2, "r²SCAN": 25.7, "PBEsol": 21.8}, "axial_b_MHz": {"HSE06": 5.94, "DD-PBE0": 6.09, "r²SCAN": 6.26, "PBEsol": 6.86}, "principal_values_in_HSE06_MHz": [39.0, 21.4, 21.0], "axis_of_b_in_HSE06": "0.78 -0.27 -0.57"}, {"nucleus": "¹⁷⁷Hf", "count": 1, "place_Å": "3.14 -1.47 -1.42", "from_the_nearest_atom_with_the_most_spin_Å": 2.1, "neighbours": "7 O at 2.04 to 2.22 Å", "spin_on_each_atom": {"HSE06": -0.012, "DD-PBE0": -0.011, "r²SCAN": -0.011, "PBEsol": -0.008}, "spin_in_its_sphere_in_HSE06": {"s": -0.001, "d": -0.012}, "isotropic_a_MHz": {"HSE06": -24.6, "DD-PBE0": -23.5, "r²SCAN": -21.7, "PBEsol": -17.5}, "axial_b_MHz": {"HSE06": 1.03, "DD-PBE0": 1.05, "r²SCAN": 1.05, "PBEsol": 1.2}, "principal_values_in_HSE06_MHz": [-26.6, -24.7, -22.6]}, {"nucleus": "¹⁷⁷Hf", "count": 1, "place_Å": "0.66 -1.47 -4.14", "from_the_nearest_atom_with_the_most_spin_Å": 2.09, "neighbours": "7 O at 2.01 to 2.29 Å", "spin_on_each_atom": {"HSE06": -0.011, "DD-PBE0": -0.01, "r²SCAN": -0.01, "PBEsol": -0.007}, "spin_in_its_sphere_in_HSE06": {"s": -0.001, "p": -0.001, "d": -0.01}, "isotropic_a_MHz": {"HSE06": -24.3, "DD-PBE0": -23.3, "r²SCAN": -21.6, "PBEsol": -17.5}, "axial_b_MHz": {"HSE06": -0.9, "DD-PBE0": -0.87, "r²SCAN": -0.82, "PBEsol": -0.7}, "principal_values_in_HSE06_MHz": [-26.1, -23.7, -23.2], "axis_of_b_in_HSE06": "0.71 -0.40 0.58"}], "agreement_between_methods": {"about": "Each is against HSE06. The overlap is 1 − Σ|s − s′|/Σ(|s| + |s′|) over all atoms, and is 1 where their spins are the same. The counts and the mean are over the shells above that have a principal value of 5 MHz or more in HSE06, and the mean is of the changes' sizes, in the principal value whose axis lies nearest to that of HSE06's largest. DD-PBE0 has nearly HSE06's share of exact exchange in this host, so their agreement is little test.", "DD-PBE0": {"overlap_of_the_atoms'_spins": 0.99, "shells_with_the_same_sign_of_a": "6 of 6", "same_strongest_shell": true, "mean_change_in_the_largest_principal_value_percent": 3}, "r²SCAN": {"overlap_of_the_atoms'_spins": 0.96, "shells_with_the_same_sign_of_a": "6 of 6", "same_strongest_shell": true, "mean_change_in_the_largest_principal_value_percent": 9}, "PBEsol": {"overlap_of_the_atoms'_spins": 0.9, "shells_with_the_same_sign_of_a": "6 of 6", "same_strongest_shell": true, "mean_change_in_the_largest_principal_value_percent": 20}}, "host_crystal": {"space_group": "Pca2_1", "primitive_cell_Å": ["0.0000 5.0301 0.0000", "0.0000 0.0000 5.0588", "5.2461 0.0000 0.0000"], "supercell_matrix": [[-2, 1, -1], [1, -2, -1], [-1, -2, 1]], "nearest_image_Å": 12.4}, "run_times": ["a rough start in PBEsol or PBEsol+U, an HSE06 relaxation, and the couplings in HSE06 and then in the three other methods, in VASP (144 atoms): 9,040 s on 16 vCPUs (AMD EPYC)."]}